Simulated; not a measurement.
{"film": "amorphous In–Ga oxide (In:Ga = 1:1)", "defect": "one H in an oxygen vacancy", "method": "Plane-wave PAW DFT in VASP 6.6.1, with the potentials In_d, Ga_d_GW, Zn, O and H, at 450 eV, in a periodic amorphous cell of about 72 metal atoms, made self-consistent at the one k-point (¼, ¼, ¼). Each run begins with a rough one in PBEsol, which in a charged cell gives a BRMIX warning, as it starts from neutral atoms. Every run is a single point at a structure that r²SCAN relaxed in our DFT code, in a cell that a learned potential had quenched. A defect's structure is a minimum from a search about one site. It needn't be the lowest there, nor its charge the stable one. The cell has one defect for about 100 O, and a uniform background cancels any charge. Its O are matched to the perfect film's by the least movement, which also names any vacant site, and a distance from the defect is from the nearest of that site and its H. r²SCAN and LAK are meta-GGAs, and HSE06 is a screened hybrid. A shift is a core electron's binding energy, as XPS sees it, less its element's mean in the perfect cell. An initial-state shift has no hole, and is that of the depth of r²SCAN's 1s level, for the metals too. A shift with the hole comes from the cost in total energy of taking an electron from one atom's O 1s, In 3d, Ga 2p or Zn 2p shell and out of the cell, while the valence electrons relax, without spin, and the atoms and the other core electrons are held. That cost less the 1s level's depth is set against its mean over eight O, or two atoms of that metal, drawn at random from the perfect cell, and the difference is added to the initial-state shift. A defect's cell is aligned with the perfect one on the levels of the half of the atoms that lie furthest from the defect. The atoms described are any hydroxyl's O, the nearest metal to any H on metal and, where electrons are trapped, the nearby metal or pair of metals whose spheres gain most s electrons in r²SCAN. Beside an H, those must also match the metals that hold the electrons in our DFT code. If that leaves no O or no metal, the most changed one is added, which is that within 4 Å whose 1s level the defect moves most, up or down. In, Ga and Zn count as bonded to O within 2.65, 2.35 and 2.5 Å, and to H within 2.45, 2.2 and 2.25, and H to O within 1.3.", "film's_making": "The film is modelled by 8 cubic, periodic and stoichiometric cells of 180 atoms, with no surface and no hydrogen of their own. A learned potential cooled each from a melt, at 10 K/ps from 1,900 to 700 K, at no pressure. r²SCAN relaxed the cells to zero pressure, though a cube keeps a shear stress of about 1 GPa, and aged them: it put a vacancy (neutral, and +2) or a proton at each O, or a hydride beside each metal atom, relaxed, undid that and relaxed again, and kept any form that was over 0.04 eV lower with no O–O or metal–metal bond. A wider search can still find lower ones. A sputtered or ALD film isn't made so, and its structure may differ.", "known_errors": "An initial-state shift can have the wrong sign beside a defect: in our first 450 or so defects, r²SCAN's hole added 0.4 to 1.0 eV at a hydroxyl, and took 0.3 to 1.0 eV from a metal with trapped electrons, 0.2 ± 0.1 from a hydride's metal and 0.1 ± 0.2 from an O beside a vacancy. Beside a charged defect that was alone, with no free carriers, the shifts would be roughly 0.2 eV higher for each positive charge and lower for each negative one, which can be 100% of them, and that isn't added. The few drawn atoms leave the zero of the shifts with a hole unsure by about 0.04 eV, or 8% of a shift of 0.5 eV. In five defects' cells, a cutoff of 600 eV or four k-points moved r²SCAN's shifts by at most 0.01 eV, or 2% of their mean size. Between gases, such shifts were within about 5% of those of PySCF with all electrons, though each metal had only two or three gases. No larger cell was tried, and no second code has repeated a film.", "lab_check": "Against hydroxyls' measured O 1s shifts in eight crystalline hydroxides and oxyhydroxides, r²SCAN's were 14% (0.16 eV) off on average, mostly too small, which passes our bar of 25%. LAK's and HSE06's were 12% off. In amorphous InGaZnO₄, ZnGa₂O₄ and ZnAl₂O₄, seven separations of O 1s from a metal's line, less the same in that metal's own oxide, were 92% (0.23 eV) off in r²SCAN, which misses that bar, though the sources themselves scatter by 0.1 to 0.3 eV. The shifts of metal–metal bonds in GaSe and InSe had the right sign and were 33% too small, but are too few for a test. No shift at a vacancy or a hydride was checked.", "series": "XPS shifts: single H atoms in oxygen vacancies in amorphous In–Ga oxide (In:Ga = 1:1)", "cell": {"name": "cell 4, site 91", "atoms_with_no_defect": "In36 Ga36 O108", "side_Å": 13.31, "film's_density_g/cm³": 6.02}, "charge": "+1", "hydrogen_is": "H on metal", "metals_about_the_vacant_site_in_the_perfect_film": "In3Ga", "atoms_within_4_Å_of_the_defect_or_described_below,_by_their_numbers_in_this_cell,_xyz_in_Å": "the vacant site: 0.36 -0.26 0.29; H 179: 0.00 0.00 0.00; Ga 52: 1.12 0.82 -0.96; In 21: -1.56 0.71 1.12; O 128: 2.00 1.10 1.16; In 17: 1.26 -0.47 2.50; O 168: 0.42 0.59 -2.66; O 96: -1.91 1.78 -0.94; O 115: 1.02 -2.58 1.87; O 164: 2.82 0.18 -1.16; O 118: -0.57 2.61 1.32; O 165: -0.70 0.15 3.06; Ga 69: -1.40 0.87 -2.50; O 102: -2.04 -0.82 -2.08; O 169: 0.99 2.72 -1.02; O 80: -2.87 -0.90 0.86; Ga 60: 3.57 0.03 0.52; O 104: 0.46 -2.62 -1.95; In 15: 0.59 -3.58 -0.02; O 157: 3.29 -1.12 1.98; O 136: -1.49 -3.23 -0.03; Ga 48: -0.99 -2.09 -2.91; Ga 42: -1.07 3.57 -0.38; Ga 54: -2.43 -2.57 1.43; In 12: 1.67 3.27 0.97", "atoms": [{"line": "O 1s of atom 128", "is": "the most changed O within 4 Å", "neighbours_(and_how_many_O_each_metal_has)": "Ga at 2.01 Å (5 O), In at 2.19 Å (5 O), In at 2.21 Å (6 O), Ga at 2.31 Å (4 O)", "from_the_defect_Å": 2.3, "in_the_perfect_film": "Ga at 1.95 Å (5 O), In at 2.11 Å (6 O), In at 2.16 Å (6 O)", "moved_from_there_Å": 0.52, "initial-state_shift_in_r²SCAN_eV": 0.17, "of_which_the_change_from_the_perfect_film_eV": 0.34, "shift_with_the_hole_eV": {"r²SCAN": -0.13, "LAK": -0.11, "HSE06": -0.13}}, {"line": "Ga 2p of atom 52", "is": "the nearest metal to an H on metal", "neighbours": "O at 1.82, 1.85, 1.90 and 2.31 Å; H at 1.69 Å; nearest metal Ga at 2.95 Å", "from_the_defect_Å": 1.69, "in_the_perfect_film": "O at 1.81, 1.81, 1.88 and 1.90 Å; nearest metal Ga at 2.94 Å", "moved_from_there_Å": 0.1, "initial-state_shift_in_r²SCAN_eV": 0.31, "of_which_the_change_from_the_perfect_film_eV": 0.03, "shift_with_the_hole_eV": {"r²SCAN": 0.08, "LAK": 0.11, "HSE06": 0.08}}], "other_atoms_within_4_Å": {"columns": "the atom (and its neighbours), its distance from the defect in Å, its initial-state shift in r²SCAN, and the change in that from the perfect film, in eV", "rows": ["In 21 (5 O and 1 H, was 6 O) 2.05 0.42 0.24", "In 17 (5 O, was 6 O) 2.40 0.57 0.38", "O 168 (InGa2) 2.75 -0.25 -0.23", "O 96 (In2Ga2) 2.78 0.51 -0.12", "O 115 (In4) 2.88 0.48 0.31", "O 164 (InGa2) 2.89 0.11 -0.24", "O 118 (In2Ga2) 2.98 0.18 0.04", "O 165 (In4) 2.99 0.34 0.17", "Ga 69 (4 O) 2.99 0.02 -0.19", "O 102 (InGa2) 3.03 0.05 -0.20", "O 169 (InGa3) 3.07 0.46 -0.12", "O 80 (In2Ga) 3.13 0.32 -0.06", "Ga 60 (5 O) 3.24 0.32 0.10", "O 104 (InGa2) 3.26 -0.20 -0.21", "In 15 (6 O, was 5 O) 3.34 0.49 0.40", "O 157 (In2Ga2) 3.50 0.48 0.30", "O 136 (InGa2, was In2Ga2) 3.51 -0.28 -0.07", "Ga 48 (4 O) 3.72 -0.33 -0.09", "Ga 42 (6 O) 3.75 0.13 0.00", "Ga 54 (4 O) 3.79 0.23 0.11", "In 12 (6 O) 3.80 0.21 0.27"]}, "initial-state_shifts_in_r²SCAN_of_the_cell's_107_O": {"mean_change_from_the_perfect_film_of_the_13_within_4_Å_eV": -0.01, "greatest_eV": {"here": 0.91, "at_the_same_sites_in_the_perfect_film": 0.99}, "number_over_+0.8_eV": {"here": 2, "at_the_same_sites_in_the_perfect_film": 1}}, "rough_addition_to_the_shifts_beside_the_defect_if_it_were_alone,_with_no_background_or_free_carriers,_as_a_point_charge_in_the_film's_calculated_static_permittivity_eV": 0.2, "mean_seconds_for_one_hole_on_16_vCPUs,_with_the_last_two_starting_from_r²SCAN's_orbitals": {"the start in PBEsol": 278, "r²SCAN": 418, "LAK": 568, "HSE06": 3018}, "run_times": ["r²SCAN ground state, with core levels and field gradients, in VASP, 2 runs (180 atoms): 800 to 946 s each on 16 vCPUs (AMD EPYC, Intel Xeon).", "single points with a core hole in r²SCAN, then LAK, then HSE06, in VASP, 2 runs (180 atoms): 3,881 to 4,690 s each on 16 vCPUs (AMD EPYC).", "LAK ground state, with core levels and field gradients, in VASP (180 atoms): 1,053 s on 16 vCPUs (Intel Xeon).", "HSE06 ground state, with core levels and field gradients, in VASP (180 atoms): 2,857 s on 16 vCPUs (AMD EPYC)."]}